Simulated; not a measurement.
{"formula": "Bi2FePd3O8", "space_group": "P-1", "property": "relaxed structure and formation energy", "method": {"name": "r²SCAN+U (U = 2.5 eV on Fe)", "program": "dft", "known_error": "On oxides and halides with a U in our tests, it missed measured formation enthalpies by 0.03 eV per atom and volumes by 1% on average. Its competing phases and elements may have used any of our builds. Put on one zero, their energies agreed within 0.13 meV per atom in nine of ten, but about one magnetic run in fifty ended in another state."}, "notes": ["A learned potential took the relaxation's first steps, and DFT finished it. No distortion of lower symmetry was looked for, except any that an order of spins or orbitals brings, so the crystal may be unstable against one.", "The values with spin–orbit coupling rest on a further run, with no atom moved and the spins started along c. All the others leave it out. In our tests on four compounds of Pb, formation energies lay 0.12 eV per atom below measured enthalpies on average without the coupling, and 0.03 below with it.", "The hull is built from a list of measured and predicted phases of these elements, in the same method. Most of those were relaxed by a learned potential and then loosely by DFT, which in a few left the potential's cell as it was.", "The energies of the metals with a U, and of O₂, F₂ and Cl₂, each have a shift that is fitted to measured formation enthalpies.", "The states at the Fermi level are averaged over about 0.1 eV.", "A label such as Pd1 counts that element's sites, in the structure's order.", "Our list of phases has no other structure of this formula, so none was compared.", "r²SCAN+U can choose the wrong magnetic order, or give one to a crystal that really has none."], "caution": "Some of these results are doubtful; see the notes after them.", "structure": {"cell": {"a": 5.561, "b": 6.051, "c": 6.466, "alpha": 114.38, "beta": 96.94, "gamma": 110.21}, "sites": [["Bi", "2i", 0.3568, 0.745, 0.6522], ["Fe", "1a", 0, 0, 0], ["Pd", "1b", 0, 0, 0.5], ["Pd", "1c", 0, 0.5, 0], ["Pd", "1e", 0.5, 0.5, 0], ["O", "2i", 0.0214, 0.3681, 0.2427], ["O", "2i", 0.1434, 0.8939, 0.2278], ["O", "2i", 0.3383, 0.3578, 0.6477], ["O", "2i", 0.3764, 0.1495, 0.9935]], "relaxed_in": "r²SCAN+U (U = 2.5 eV on Fe)", "before_relaxation": {"source": "a guess, made by putting other elements into another crystal's structure, and relaxing or resizing it with learned potentials", "space_group": "P-1", "cell": {"a": 5.559, "b": 5.974, "c": 6.449, "alpha": 114.89, "beta": 96.45, "gamma": 110.28}, "sites": [["Bi", "2i", 0.36, 0.7513, 0.6524], ["Fe", "1a", 0, 0, 0], ["Pd", "1b", 0, 0, 0.5], ["Pd", "1c", 0, 0.5, 0], ["Pd", "1e", 0.5, 0.5, 0], ["O", "2i", 0.0204, 0.3568, 0.238], ["O", "2i", 0.1307, 0.8999, 0.2186], ["O", "2i", 0.3369, 0.3605, 0.6475], ["O", "2i", 0.3638, 0.1455, 0.9954]]}}, "values": {"formation_energy_eV_per_atom": -1.121, "energy_above_hull_meV_per_atom": 0, "band_gap_eV": 0.0, "states_at_fermi_level_per_eV_per_atom": 0.22, "unenhanced_sommerfeld_coefficient_mJ_per_K2_per_mol_of_atoms": 0.51, "density_g_per_cm3": 8.64, "volume_Å3_per_atom": 12.64, "magnetic_order": "ferromagnetic", "kind_of_order_is_decided_in_this_method": false, "net_moment_μB_per_formula_unit": 4.84, "formation_energy_with_spin_orbit_eV_per_atom": -1.057, "band_gap_with_spin_orbit_eV": 0.0, "states_at_fermi_level_with_spin_orbit_per_eV_per_atom": 0.22, "dimensions_of_bonding": 3, "is_polar": false, "nearest_neighbours_Å": {"Pd–O": 1.97, "Fe–O": 1.99, "Bi–O": 2.26}, "neighbours": {"Bi": "7 O at 2.26 to 2.75 Å", "Fe": "6 O (2 at 1.99, 2 at 2.02 and 2 at 2.08 Å) [FeO₆ octahedron, angles 80 to 100°]", "Pd1": "4 O (2 at 1.98 and 2 at 2.05 Å) [PdO₄ square, angles 85 to 95°]", "Pd2 and Pd3": "4 O at 1.97 to 2.04 Å and 2 Pd at 2.78 Å [PdO₄ square, angles 81 to 99°]", "O1": "1 Pd at 2.04 Å, 1 Fe at 2.08 Å and 2 Bi at 2.26 and 2.56 Å", "O2": "2 Pd at 1.98 and 2.00 Å, 1 Fe at 2.02 Å and 1 Bi at 2.64 Å", "O3": "2 Pd at 2.02 and 2.05 Å (111° apart) and 2 Bi at 2.30 and 2.75 Å", "O4": "1 Pd at 1.97 Å, 1 Fe at 1.99 Å (Pd–O–Fe 114°) and 2 Bi at 2.27 and 2.48 Å"}, "shortest_distances_of_other_pairs_Å": {"Fe–Pd": 3.03, "Bi–Pd": 3.19, "Bi–Fe": 3.41, "Bi–Bi": 3.68}, "lowest_mixture_of_other_formulas": [{"formula": "BiPd2O4", "space_group": "P-1", "share_of_atoms": 0.438, "formation_energy_eV_per_atom": -0.946, "structure_is_from": "the Materials Project"}, {"formula": "Bi2PdO4", "space_group": "P4/ncc", "share_of_atoms": 0.25, "formation_energy_eV_per_atom": -1.184, "structure_is_from": "the Materials Project"}, {"formula": "Fe2O3", "space_group": "R-3c", "share_of_atoms": 0.179, "formation_energy_eV_per_atom": -1.703, "structure_is_from": "the Materials Project"}, {"formula": "BiPd6O8", "space_group": "Fm-3m", "share_of_atoms": 0.134, "formation_energy_eV_per_atom": -0.798, "structure_is_by_analogy": true}], "energy_above_that_mixture_meV_per_atom": 0}, "notes_on_the_results": {"notes": ["Through its 7 O, Bi shares edges with 3 Bi, 2 Fe and 2 Pd, and corners with 1 Fe and 6 Pd. Through its 6 O, Fe shares edges with 4 Bi and 2 Pd, and corners with 2 Bi and 4 Pd. Through its 4 O, Pd1 shares edges with 2 Bi, and corners with 2 Bi, 2 Fe and 4 Pd (Pd–O–Pd 111 to 117°). Through its 4 O, Pd2 shares edges with 2 Fe, and corners with 6 Bi and 2 Pd (Pd–O–Pd 117°). Through its 4 O, Pd3 shares edges with 2 Bi, and corners with 4 Bi, 2 Fe and 2 Pd (Pd–O–Pd 111°).", "The formation energy is relative to rhombohedral Bi, Fe's fitted energy, fcc Pd (ferromagnetic in r²SCAN, unlike the real metal; the moments lower that metal by about 10 meV per Pd atom) and O₂'s fitted energy.", "The magnetic order is undecided, since the lowest states are too close to rank with confidence.", "Occupations of the d shells' natural orbitals, out of 1 for each spin, with U = 2.5 eV on Fe: Fe, majority 1.00 × 3, 0.99, 0.98 and minority 0.30, 0.26, 0.10, 0.08, 0.07.", "The electrons with a U may settle in several states, and this is the lowest that a search found in this cell.", "Its Fermi level lies about 0.7 eV below a gap of about 0.4 eV, with 1 hole between them for every 14 atoms.", "The crystal comes out as a metal with its U, which suits insulators: a U favours moments, and an order of charges or orbitals that would open a gap can be missed."]}, "run_times": {"relaxation_and_ground_state": ["The learned potential PET-OMat, first guess at the structure, which DFT may not use (14 atoms): 11 s on 4 vCPUs (AMD EPYC).", "r²SCAN+U single point, 27 runs: from 9 s (14 atoms, 4×4×4 k-mesh, spin-polarised) to 4.2 min (28 atoms, 288 k-points, spin-polarised) on 16 vCPUs, summing to 14 min.", "r²SCAN+U single point, 2 runs (14 atoms, 36 k-points, spin-polarised, light settings): 12 to 18 s each on 4 vCPUs (AMD EPYC).", "r²SCAN+U search for the lowest filling of the orbitals, 3 runs (14 atoms, 3×3×3 k-mesh, spin-polarised, light settings): 19 s to 3.8 min each on 4 vCPUs (AMD EPYC), summing to 4.4 min.", "r²SCAN+U relaxation, 4 runs (spin-polarised): from 45 s (14 atoms, 252 k-points, 7 steps) to 3.3 min (28 atoms, 288 k-points, 5 steps) on 16 vCPUs (AMD EPYC), summing to 7.5 min.", "r²SCAN+U single point with band energies (14 atoms, 576 k-points, bands at 604 k-points, spin-polarised): 84 s on 16 vCPUs (AMD EPYC).", "r²SCAN+U single point with density of states (14 atoms, 150 k-points, 1,200-point k-mesh for the density of states, spin-polarised): 39 s on 16 vCPUs (AMD EPYC).", "r²SCAN+U+SOC single point with density of states (14 atoms, 150 k-points, 1,200-point k-mesh for the density of states): 10 min on 16 vCPUs (AMD EPYC).", "Together these used 9.2 vCPU-hours."]}}